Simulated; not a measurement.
{"formula": "Hf3Ti3Sn", "space_group": "P6_3/m", "property": "Mössbauer parameters", "of": {"nucleus": "119Sn"}, "method": {"name": "r²SCAN", "program": "dft", "known_error": "In our tests its isomer shifts missed 27 measured ones by 0.12 mm/s on average, and its splittings were typically a quarter off, and too large for tin(II)."}, "notes": ["The parameters are for atoms at rest. Velocities are for the γ ray of 23.87 keV. The splitting has the sign of eQVzz, for the excited level's tabulated quadrupole moment Q of −132 mb (Stone, IAEA, INDC(NDS)-0833, 2021).", "The hyperfine field rests on the calculated magnetic order, leaves out its orbital and dipolar parts, and isn't given as a value. At Sb in Pd₂MnSb it was 15% too large (Phys. Rev. C 13, OSTI 7362589).", "The isomer shift is against CaSnO₃ or SnO₂, from the density at the nucleus by a straight line that is fitted to the measured shifts of 27 sites. How well it ranks similar crystals hasn't been tested.", "Spin–orbit coupling is left out, which can move the gradients at and beside Hf and Sn. In our tests it moved some heavy elements' by next to nothing, and Bi's in Bi₂Se₃ by over half.", "The gradients are those of the magnetic state, whose order, uneven filling of the orbitals or slight distortion can give a site a gradient or an asymmetry that the structure's symmetry forbids."], "caution": "The crystal's structure or ground state is in some doubt; see the notes after the results.", "values": {"sites": {"Sn": {"isomer_shift_mm_per_s": 1.51, "quadrupole_splitting_mm_per_s": 0.11, "Vzz_1e21_V_per_m2": -1.27, "asymmetry": 0.03, "Vzz_axis": "along c", "contact_hyperfine_field_T": null}}}, "structure": {"cell": {"a": 8.237, "c": 4.755}, "sites": [["Hf", "6h", 0.0873, 0.2586, 0.25], ["Ti", "6h", 0.5074, 0.4127, 0.25], ["Sn", "2c", "1/3", "2/3", 0.25]], "relaxed_in": "r²SCAN", "starting_structure": "a calculated one from the Alexandria database"}, "ground_state": {"method": "r²SCAN", "program": "dft", "energy_above_hull_meV_per_atom": 75, "magnetic_order": "ferrimagnetic", "kind_of_order_is_decided_in_this_method": false}, "notes_on_the_results": {"notes": ["At Sn the calculation gives a contact hyperfine field of −1.8 T, counted as positive along the crystal's net spin moment.", "By Löwdin's projections, Sn's valence shell holds 1.31 s and 3.30 p electrons, of which the p orbital along the axis of Vzz holds 1.12 electrons, and the two across it 1.09 each on average. These counts move charge from anions to cations, so they compare only between sites with like neighbours, and to about 0.03 electron. In our tests an imbalance of under 0.2 electron followed the gradient poorly. In a few test crystals an s electron was worth about +3.6 mm/s of shift, and a p electron −0.4.", "The remaining notes are on the crystal's structure and ground state.", "The magnetic order is undecided, since the lowest states are too close to rank with confidence. Only some starts reach its moments, and DFT often gives such a metal moments that the real one lacks, so this one's may not be real."]}, "run_times": {"this_property": ["r²SCAN single point with electric field gradients, 2 runs (14 atoms, spin-polarised): 2.3 min (324 k-points) and 5.0 min (672 k-points) on 16 vCPUs (Intel Xeon).", "r²SCAN single point (14 atoms, 324 k-points, spin-polarised): 4.2 min on 16 vCPUs (Intel Xeon).", "Together these used 3.0 vCPU-hours."]}}